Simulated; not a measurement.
{"material": "amorphous Al₂₉Hf₂₇Sr₂₇Si₁₇ oxynitride with 19% N", "family": "amorphous high-κ oxides", "design": {"base": "Hf", "second": "Al", "second_percent": 29, "third": "Sr", "third_percent": 27, "fourth": "Si", "fourth_percent": 17, "nitrogen": 19}, "nominal_atomic_percent": {"Al": 11.85, "Hf": 11.03, "N": 11.24, "O": 47.9, "Si": 6.95, "Sr": 11.03}, "method": "One cell of this glass, which learned potentials quenched from the melt and DFT then relaxed. One cell's values scatter about the glass's. Springs kept the hot anions from pairing. So fast a quench leaves more disorder than a real glass has, and the composition may really crystallise or unmix. VASP then calculated the cells in r²SCAN+rVV10 at one k-point, without spin. A cell counts as relaxed if no force is over 0.15 eV/Å. A learned potential proposes how the ions follow a strain or a field, and directions in which it slides are pinned. That can leave one cell's modulus a fifth too high. The moduli are Voigt's averages, an upper bound. Neighbours are counted within 1.32 times the cation's usual distance to its three nearest anions, and their means are over the cations. The mean bond length averages each kind of bond's median. The formation energy is from the elements' crystals and molecules, whose runs had their own cutoff and k-meshes, with no correction. The electrons' responses are plain r²SCAN's. The spectrum is of independent electrons on a finer mesh, with the empty bands raised by HSE06's shift. Tauc's line is fitted where α is 30,000 to 200,000 per cm, and no gap is given where it ends well below the cells' lowest transitions. The index is at 633 nm, from ε∞ in a finite field, with that spectrum's dispersion.", "check_against_measurements": {"summary": "Against measurements on dense films and bulk glasses of oxides and oxynitrides, this method's mean error, and its root-mean-square error in a change, were: density 1% low and 5% (45 cases); Young's modulus 18% low and 21% (29 cases); index 1% high and 3% (34 cases); dielectric constant κ 3% low and 37% (76 cases); Tauc gap 13% low and 23% (31 cases, and 1 with no value). Over amorphous materials of all sorts, they were 1% high and 2% for 50 bond lengths, and 1% high and 13% for 53 coordination numbers. No formation energy or thermal conductivity was compared.", "properties": {"density": {"bar": "met", "least_change_taken_as_resolved": "12%"}, "Young's modulus": {"bar": "missed, with an error in a change of 21% (23% among films), against a bar of 11% and 64% for predicting no change", "least_change_taken_as_resolved": "26%"}, "refractive index": {"bar": "missed, with an error in a change of 4.1% among films, against a bar of 3.5% and 19% for predicting no change", "least_change_taken_as_resolved": "7%"}, "dielectric constant κ": {"bar": "missed, with an error in a change of 37% (45% among films), against a bar of 15% and 90% for predicting no change", "least_change_taken_as_resolved": "57%"}, "Tauc gap": {"bar": "missed, with an error in a change of 23%, against a bar of 9% and 39% for predicting no change", "least_change_taken_as_resolved": "26%"}, "mean bond length": {"bar": "missed, with an error in a change of 2.7% among films, against a bar of 2% and 22% for predicting no change", "least_change_taken_as_resolved": "4%"}, "mean coordination number": {"bar": "missed, with an error in a change of 13% (15% among films), against a bar of 10% and 69% for predicting no change", "least_change_taken_as_resolved": "17%"}}}, "atoms_in_the_cell": {"Al": 11, "Hf": 11, "N": 11, "O": 47, "Si": 7, "Sr": 11}, "density_g_per_cm3": 5.214, "youngs_modulus_gpa": 90.056, "mean_coordination": 5.1, "mean_bond_length_angstrom": 2.13, "formation_energy_ev_per_atom": -2.959, "static_dielectric_constant": 13.155, "refractive_index": 1.863, "tauc_gap_ev": 4.302, "bulk_modulus_gpa": 87.382, "shear_modulus_gpa": 33.901, "electronic_dielectric_constant": 3.365, "hse06_gap_between_levels_at_gamma_ev": 3.949, "failures": [], "structure_from_the_learned_potential": {"cubic_cell_side_angstrom": 11.142, "positions_angstrom": {"Al": [[1.27, 1.364, 1.539], [0.651, 8.133, 7.92], [3.074, 1.405, 5.433], [0.455, 0.131, 7.291], [4.703, 8.407, 8.757], [6.697, 6.753, 10.204], [5.394, 7.935, 2.057], [8.709, 7.898, 0.78], [4.597, 5.417, 1.389], [5.682, 7.666, 5.169], [3.53, 7.809, 0.428]], "Hf": [[6.788, 5.286, 7.541], [4.238, 2.312, 10.709], [1.838, 4.391, 0.749], [7.158, 3.453, 10.657], [10.082, 1.169, 10.102], [2.671, 9.279, 6.21], [7.733, 9.498, 3.588], [1.198, 4.008, 4.593], [4.145, 5.088, 9.491], [5.6, 10.624, 5.964], [9.666, 3.38, 2.901]], "N": [[6.008, 0.77, 7.567], [4.242, 9.817, 7.502], [5.466, 6.744, 8.755], [8.513, 4.74, 3.672], [10.067, 10.877, 6.44], [7.425, 5.168, 9.653], [9.5, 8.905, 4.36], [5.209, 3.301, 8.868], [2.634, 3.604, 10.235], [6.375, 8.078, 3.529], [1.982, 7.418, 6.911]], "O": [[0.423, 5.342, 3.424], [0.315, 7.573, 9.527], [8.19, 6.471, 1.556], [5.874, 9.765, 9.335], [5.677, 7.014, 0.502], [3.996, 8.309, 5.099], [8.097, 3.886, 1.276], [3.129, 5.085, 7.769], [8.423, 9.356, 1.71], [8.465, 1.77, 3.252], [3.279, 6.016, 11.124], [5.935, 6.1, 5.881], [1.855, 0.811, 6.498], [7.197, 0.222, 4.83], [0.884, 4.754, 6.543], [10.427, 8.047, 0.732], [8.633, 5.692, 7.203], [7.992, 7.968, 10.312], [1.538, 0.198, 2.762], [3.942, 0.675, 9.432], [4.49, 9.25, 1.242], [6.013, 5.174, 2.501], [10.354, 8.224, 6.878], [0.918, 9.34, 5.068], [6.624, 11.064, 2.481], [0.424, 5.742, 0.163], [3.26, 4.4, 2.103], [8.863, 10.914, 9.797], [2.782, 5.439, 5.113], [1.248, 9.806, 7.965], [2.882, 1.36, 0.741], [1.745, 8.14, 0.768], [10.63, 2.94, 4.617], [9.032, 2.838, 9.994], [0.258, 1.269, 8.644], [3.439, 8.48, 9.929], [5.185, 4.206, 0.127], [0.116, 0.513, 0.437], [3.923, 6.965, 2.199], [2.604, 2.629, 4.321], [0.519, 3.004, 1.659], [5.674, 2.085, 3.593], [3.895, 11.048, 4.982], [6.133, 1.693, 11.119], [6.696, 3.334, 6.676], [4.178, 2.385, 6.468], [6.633, 8.951, 6.086]], "Si": [[10.452, 9.434, 5.634], [5.524, 2.454, 7.439], [7.624, 5.165, 2.307], [6.946, 1.181, 3.433], [4.999, 10.937, 8.571], [0.523, 7.353, 11.139], [2.232, 5.792, 6.625]], "Sr": [[4.888, 4.165, 4.458], [2.084, 10.404, 10.281], [9.797, 5.298, 9.293], [2.116, 2.827, 7.995], [3.992, 0.131, 2.542], [8.824, 1.859, 5.919], [9.586, 6.379, 5.108], [2.09, 7.211, 3.594], [10.929, 9.832, 2.391], [8.321, 9.29, 8.116], [6.94, 10.537, 0.171]]}}, "structure_relaxed_by_dft": {"cubic_cell_side_angstrom": 11.128, "positions_angstrom": {"Al": [[1.281, 1.35, 1.538], [0.648, 8.122, 7.908], [3.079, 1.392, 5.423], [0.451, 0.129, 7.286], [4.691, 8.398, 8.741], [6.685, 6.744, 10.205], [5.373, 7.935, 2.062], [8.691, 7.892, 0.78], [4.587, 5.416, 1.39], [5.669, 7.648, 5.189], [3.521, 7.793, 0.427]], "Hf": [[6.766, 5.25, 7.555], [4.243, 2.317, 10.696], [1.836, 4.386, 0.762], [7.16, 3.458, 10.65], [10.077, 1.165, 10.091], [2.653, 9.31, 6.196], [7.724, 9.503, 3.581], [1.216, 4.006, 4.567], [4.128, 5.1, 9.481], [5.597, 10.576, 5.948], [9.687, 3.422, 2.893]], "N": [[5.997, 0.769, 7.546], [4.225, 9.81, 7.496], [5.462, 6.728, 8.751], [8.502, 4.761, 3.674], [10.049, 10.864, 6.432], [7.449, 5.177, 9.656], [9.481, 8.882, 4.351], [5.241, 3.337, 8.84], [2.627, 3.601, 10.213], [6.344, 8.099, 3.546], [1.972, 7.418, 6.886]], "O": [[0.419, 5.287, 3.338], [0.299, 7.549, 9.509], [8.144, 6.468, 1.535], [5.85, 9.764, 9.33], [5.632, 6.993, 0.507], [3.992, 8.31, 5.118], [8.08, 3.882, 1.29], [3.126, 5.084, 7.754], [8.411, 9.344, 1.712], [8.48, 1.789, 3.256], [3.26, 5.997, 0.001], [5.912, 6.073, 5.889], [1.877, 0.758, 6.492], [7.195, 0.21, 4.826], [0.876, 4.747, 6.534], [10.405, 8.025, 0.739], [8.616, 5.652, 7.195], [7.944, 7.993, 10.317], [1.573, 0.177, 2.75], [3.93, 0.702, 9.407], [4.473, 9.245, 1.229], [5.992, 5.171, 2.506], [10.335, 8.216, 6.87], [0.907, 9.339, 5.049], [6.645, 11.069, 2.466], [0.426, 5.722, 0.159], [3.263, 4.381, 2.11], [8.862, 10.897, 9.767], [2.766, 5.436, 5.096], [1.243, 9.793, 7.97], [2.891, 1.37, 0.741], [1.734, 8.127, 0.768], [10.622, 2.958, 4.615], [9.031, 2.836, 9.991], [0.25, 1.286, 8.62], [3.422, 8.446, 9.909], [5.181, 4.211, 0.117], [0.131, 0.499, 0.433], [3.901, 6.963, 2.208], [2.593, 2.607, 4.312], [0.512, 2.978, 1.653], [5.678, 2.085, 3.608], [3.898, 11.025, 4.966], [6.133, 1.69, 11.102], [6.699, 3.311, 6.642], [4.163, 2.391, 6.457], [6.627, 8.907, 6.122]], "Si": [[10.43, 9.422, 5.624], [5.52, 2.446, 7.417], [7.605, 5.166, 2.318], [6.963, 1.194, 3.432], [4.986, 10.934, 8.549], [0.514, 7.336, 11.122], [2.221, 5.795, 6.614]], "Sr": [[4.885, 4.161, 4.459], [2.107, 10.39, 10.289], [9.827, 5.246, 9.251], [2.094, 2.832, 7.973], [4.029, 0.147, 2.534], [8.828, 1.856, 5.916], [9.557, 6.382, 5.124], [2.068, 7.214, 3.59], [10.926, 9.821, 2.394], [8.307, 9.243, 8.11], [6.943, 10.529, 0.155]]}}, "run_times": ["melt and quench on the learned potential PET-MAD-S 1.6 (with VASP's single points, to correct its pressure), 6 runs (98 to 103 atoms): 6,196 to 9,112 s each on 4 vCPUs (AMD EPYC).", "r²SCAN+rVV10 relaxation in VASP, 6 runs (98 to 103 atoms): 316 to 1,858 s each on 16 vCPUs (AMD EPYC, Intel Xeon).", "r²SCAN response to a field in VASP, 4 runs (98 to 103 atoms): 1,128 to 1,622 s each on 16 vCPUs (AMD EPYC, Intel Xeon).", "r²SCAN+rVV10 force constants in VASP, 4 runs (98 to 103 atoms): 530 to 865 s each on 16 vCPUs (AMD EPYC, Intel Xeon).", "r²SCAN+rVV10 elastic constants in VASP, 6 runs (98 to 103 atoms): 938 to 2,580 s each on 16 vCPUs (AMD EPYC, Intel Xeon).", "HSE06 levels in VASP, 4 runs (98 to 103 atoms): 199 to 314 s each on 16 vCPUs (AMD EPYC, Intel Xeon).", "r²SCAN optical spectrum in VASP, 4 runs (98 to 103 atoms): 519 to 865 s each on 16 vCPUs (AMD EPYC, Intel Xeon)."]}